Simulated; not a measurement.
{"formula": "BeGeP2", "space_group": "I-42d", "property": "surface energy and band edges", "of": {"face": "(1 0 1)", "terminations": ["half a plane of P, with Be at 0.58 Å beneath it as cut", "half a plane of P, with Be at 0.58 Å beneath it as cut"]}, "method": {"name": "r²SCAN on a slab, with HSE06 for the band edges that are marked so", "program": "dft", "known_error": "In our tests on ten faces, ionisation energies were on average 0.4 eV off in HSE06 and 0.8 in r²SCAN, and up to 1.1 and 1.7 too low (MgO), and seven faces' affinities 0.3 and 0.4 eV off on average, and up to 0.9 and 1.2; the surface energy is untested."}, "notes": ["The band edges are the crystal's own, and leave out the face's states in the gap, which either side may hold.", "The cut leaves half of one plane on each side, and a face that ends in a whole plane can have very different values.", "The cut breaks 10.0 Be–P (2.17 Å) and 3.3 Ge–P (2.33 Å) bonds per nm², for the two new faces together.", "The slab's two sides end in the same planes, but their atoms may lie differently, so its energy and stress are their means, and any pair of numbers has one for each.", "The slab is bare and stoichiometric. A learned potential (PET-OMat) chose its cut and starting positions, from which r²SCAN relaxed it, with its middle held. A reconstruction may have been missed.", "The remaining notes are on the crystal's structure and ground state.", "The gap in r²SCAN is typically 20 to 30% too narrow, by our tests."], "caution": "Some of these results are doubtful; see the notes after them.", "structure": {"cell": {"a": 5.185, "c": 10.399}, "sites": [["Be", "4a", 0, 0, 0], ["Ge", "4b", 0, 0, 0.5], ["P", "8d", 0.2245, 0.25, 0.125]], "relaxed_in": "r²SCAN", "starting_structure": "a calculated one from the Materials Project", "slab": {"atoms": 80, "thickness_A": 23.2, "surface_cell": {"a": 6.36, "b": 9.71, "gamma": 102.7}}}, "values": {"mean_surface_energy_J_per_m2": 1.28, "ionisation_energy_eV": [5.05, 5.04], "electron_affinity_eV": [3.91, 3.9], "ionisation_energy_hse06_eV": [5.29, 5.28], "electron_affinity_hse06_eV": [3.68, 3.66], "empty_surface_states_below_conduction_bottom_eV": 0.42, "mean_tensile_surface_stress_averaged_over_directions_N_per_m": 2.7, "outer_atoms_move_out_from_slab_middle_A": [{"P": -0.16}, {"P": -0.08}]}, "ground_state": {"method": "r²SCAN", "program": "dft", "energy_above_hull_meV_per_atom": 0, "magnetic_order": "none"}, "notes_on_the_results": {"notes": ["Relaxing forms new P–P bonds of 2.34 Å.", "Another cut of this face gives 1.45 J/m², as the mean of its two sides.", "Another cut of this face gives 1.31 J/m².", "Another cut of this face, which the learned potential puts about as low or lower, wasn't calculated to the end or failed a check."]}, "run_times": {"this_property": ["The learned potential PET-OMat, first guess at the structure, which DFT may not use (8 atoms): 8 s on 4 vCPUs (AMD EPYC).", "The learned potential PET-OMat, screening and relaxations of candidate slabs, 3 runs (at most 128 atoms): from 69 s (1 face) to 3.4 min (13 faces) on 16 vCPUs, summing to 5.8 min.", "r²SCAN relaxation in a fixed cell, 11 runs (cell with vacuum): from 15 s (24 atoms, 9 k-points, 5 steps) to 1.9 min (40 atoms, 42 k-points, 7 steps) on 16 vCPUs (AMD EPYC), summing to 8.1 min.", "r²SCAN single point, 12 runs: from 8 s (8 atoms, 112 k-points) to 88 s (8 atoms, 1,386 k-points) on 4 vCPUs (AMD EPYC), summing to 5.2 min.", "r²SCAN single point, 24 runs: from 8 s (24 atoms, 16 k-points, cell with vacuum) to 3.5 min (80 atoms, 54 k-points, cell with vacuum) on 16 vCPUs (AMD EPYC), summing to 23 min.", "r²SCAN single point with band energies, 4 runs (cell with vacuum): from 52 s (40 atoms, 25 k-points, bands at 20 k-points) to 1.9 min (80 atoms, 15 k-points, bands at 17 k-points) on 16 vCPUs (AMD EPYC), summing to 5.8 min.", "r²SCAN single point with band energies, 2 runs (8 atoms, bands at 1 k-point): 6 s (75 k-points) and 7 s (147 k-points) on 4 vCPUs (AMD EPYC).", "HSE06 single point with band energies (8 atoms, 147 k-points, bands at 1 k-point): 17 s on 16 vCPUs (AMD EPYC).", "HSE06 single point, 5 runs (cell with vacuum): from 2.4 min (24 atoms, 9 k-points) to 40 min (48 atoms, 8 k-points) on 16 vCPUs (AMD EPYC), summing to 79 min.", "Together these used 33 vCPU-hours.", "These runs were for 7 cuts of its faces together."]}}